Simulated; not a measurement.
{"formula": "MgAl2O4", "space_group": "Fd-3m", "property": "a dopant's or impurity's charge states, levels and formation energy", "of": {"defect": "B on O's site"}, "series": ["Guests on O's site in MgAl2O4 (Fd-3m)", "B on O's site in different crystals"], "results": {"r²SCAN": {"method": {"name": "r²SCAN supercell at one k-point, searched from several starting structures in PBEsol, corrected for its size, and set against HSE06's band edges, with the energies of the states that are stable or nearly so from a larger supercell of 182 atoms", "program": "VASP 6.6.1 for the supercells and the alignment of the band edges, and our DFT code for the host's permittivities, gap in HSE06 and competing phases, with our own scripts for the search, the relaxations and the size correction", "known_error": "As it's run here, against 16 measured levels of s and p elements on a site (12 in Si or Ge), this method was 0.09 eV off on average, or 7% of the gap (34% at worst), where guessing mid-gap is 31% off. That passed our mark. It gave no value for 2 more. The tests of the method as it's run here weren't blind: the calculation, and our rules for which values count, were refined after results on those cases had been seen, though nothing was fitted to them. Formation energies were checked only for 8 interstitial 3d metals in Si, and were 0.43 eV (16%) from measured ones on average, and mostly too low.", "formation_energies": "They are VASP's, all lowered by 0.28 eV, which is our DFT code's difference from it on single points at a charge of +3, each with its own elements. That is because VASP's PAW files here are lighter. At a charge of 0 the shifted energy still lies about 0.14 eV below our DFT code's."}, "values": {"host_band_gap_in_HSE06_eV": 7.18, "stable_charges": null, "transition_levels": [{"charges": "+5/+3", "above_valence_band_eV": 2.39, "below_conduction_band_eV": 4.79}, {"charges": "+3/+2", "above_valence_band_eV": 3.76, "below_conduction_band_eV": 3.43}, {"charges": "+2/+1", "above_valence_band_eV": null, "below_conduction_band_eV": null}, {"charges": "+1/0", "above_valence_band_eV": null, "below_conduction_band_eV": null}, {"charges": "0/-1", "above_valence_band_eV": 5.47, "below_conduction_band_eV": 1.71}, {"charges": "-1/-2", "above_valence_band_eV": 6.28, "below_conduction_band_eV": 0.91}, {"charges": "-2/-3", "above_valence_band_eV": 7.05, "below_conduction_band_eV": 0.13}], "formation_energy_with_fermi_level_at_valence_band_top_eV": {"+5": -10.92, "+4": -7.79, "+3": -6.14, "+2": -2.38, "+1": null, "0": 5.8, "-1": 11.27, "-2": 17.55, "-3": 24.6}, "formation_energy_with_fermi_level_in_mid_gap_eV": 4.63, "growth_for_these_energies": {"favours_the_defect": "most", "chemical_potentials_from_elements_at_0_K_eV": {"B": -0.19, "O": -5.61}, "in_equilibrium_with": ["elemental Al", "solid MgAlB₄ from the Materials Project"]}, "unpaired_electrons": {"+5": 0, "+3": 0, "+2": 1, "+1": 0, "0": 3, "-1": 2, "-2": 1, "-3": 0}}, "bader_charges": {"method": "Bader's partition of r²SCAN's density in our DFT code, on VASP's structures and spins, in units of e. They are usually much smaller than formal charges.", "by_the_cell's_charge": {"+5": {"guest": 2.41, "atom_that_it_replaces": -1.73, "nearest_neighbours": [{"element": "O", "count": 3, "mean_charge": -1.71, "in_the_perfect_crystal": -1.73}]}, "+3": {"guest": 0.82, "atom_that_it_replaces": -1.73, "nearest_neighbours": [{"element": "O", "count": 2, "mean_charge": -1.71, "in_the_perfect_crystal": -1.73}]}, "+2": {"guest": 0.09, "atom_that_it_replaces": -1.73, "nearest_neighbours": [{"element": "O", "count": 2, "mean_charge": -1.72, "in_the_perfect_crystal": -1.73}]}, "0": {"guest": -1.59, "atom_that_it_replaces": -1.73, "nearest_neighbours": [{"element": "Mg", "count": 1, "mean_charge": 1.71, "in_the_perfect_crystal": 1.75}, {"element": "Al", "count": 3, "mean_charge": 2.55, "in_the_perfect_crystal": 2.59}]}, "−1": {"guest": -2.24, "atom_that_it_replaces": -1.73, "nearest_neighbours": [{"element": "Mg", "count": 1, "mean_charge": 1.7, "in_the_perfect_crystal": 1.75}, {"element": "Al", "count": 3, "mean_charge": 2.53, "in_the_perfect_crystal": 2.59}]}, "−2": {"guest": -2.87, "atom_that_it_replaces": -1.73, "nearest_neighbours": [{"element": "Mg", "count": 1, "mean_charge": 1.69, "in_the_perfect_crystal": 1.75}, {"element": "Al", "count": 3, "mean_charge": 2.5, "in_the_perfect_crystal": 2.59}]}, "−3": {"guest": -3.5, "atom_that_it_replaces": -1.73, "nearest_neighbours": [{"element": "Mg", "count": 2, "mean_charge": 1.69, "in_the_perfect_crystal": 1.75}, {"element": "Al", "count": 3, "mean_charge": 2.48, "in_the_perfect_crystal": 2.59}]}}}, "second_code": {"method": "Our DFT code repeated the stable states in r²SCAN as single points on VASP's structures and spins, with its own PAW files and its own energies of the elements. It then searched each for a lower electronic state, with the spin free and the atoms held. The structures, the band edges, any change in a larger supercell and any hydrogen-like estimate are taken from the first calculation, so those aren't checked.", "levels_above_valence_band": {"(+5/+3)": {"VASP_eV": 2.39, "dft_eV": 2.43, "difference_as_percent_of_the_gap": 0.6}, "(+3/+2)": {"VASP_eV": 3.76, "dft_eV": 3.83, "difference_as_percent_of_the_gap": 1.1}, "(0/−1)": {"VASP_eV": 5.47, "dft_eV": 5.46, "difference_as_percent_of_the_gap": -0.1}, "(−1/−2)": {"VASP_eV": 6.28, "dft_eV": 6.23, "difference_as_percent_of_the_gap": -0.6}, "(−2/−3)": {"VASP_eV": 7.05, "dft_eV": 6.99, "difference_as_percent_of_the_gap": -0.9}}, "formation_energy_from_the_elements_in_mid_gap": {"VASP_eV": 10.33, "dft_eV": 10.06, "difference_as_percent": -2.7}, "search_by_charge": {"+5": "It found no state more than 0.05 eV lower.", "+3": "It found no state more than 0.05 eV lower.", "+2": "It found no state more than 0.05 eV lower.", "0": "It found no state more than 0.05 eV lower.", "−1": "It found no state more than 0.05 eV lower.", "−2": "It found no state more than 0.05 eV lower.", "−3": "It found no state more than 0.05 eV lower."}}, "g0w0": {"method": "Our DFT code ran G₀W₀ from r²SCAN, without spin–orbit coupling, on the host's own cell, with a k-mesh of 3×3×3, and on the defect's closed shells, with the supercell's 84 sites and one k-point. A closed shell's quasiparticle gives the level with the atoms held, and our own code corrects that for the cell's size, taking its charge as a point. VASP's energy of the relaxation that follows is added where an electron leaves, and subtracted where one arrives. A level that takes several electrons at once is the mean of its steps. These levels weren't converged in the cell's size or checked against measurements, and a d or f level can depend strongly on the functional from which G₀W₀ starts.", "host's_gap_eV": 8.76, "levels": {"(+5/+3)": {"r²SCAN's_level_as_percent_of_HSE06's_gap": 33, "G₀W₀'s_level_above_its_valence_band_eV": 3.17, "as_percent_of_its_gap": 36, "steps": [{"from_charge": 5, "to_charge": 4, "G₀W₀'s_level_with_the_atoms_held_eV": 5.46, "r²SCAN's_relaxation_energy_eV": 1.43, "change_in_a_larger_supercell_eV": 0.02}, {"from_charge": 3, "to_charge": 4, "G₀W₀'s_level_with_the_atoms_held_eV": 0.14, "r²SCAN's_relaxation_energy_eV": 2.98, "doubt": "Relaxed from its copy nearest the initial structure, the final state lies 0.11 eV higher in this supercell, so the relaxation energy is unsure by at least that difference.", "change_in_a_larger_supercell_eV": -0.84}]}, "(+3/+2)": {"r²SCAN's_level_as_percent_of_HSE06's_gap": 52, "G₀W₀'s_level_above_its_valence_band_eV": 4.64, "as_percent_of_its_gap": 53, "steps": [{"from_charge": 3, "to_charge": 2, "G₀W₀'s_level_with_the_atoms_held_eV": 6.54, "r²SCAN's_relaxation_energy_eV": 1.97, "change_in_a_larger_supercell_eV": 0.06}]}, "(−2/−3)": {"r²SCAN's_level_as_percent_of_HSE06's_gap": 98, "G₀W₀'s_level_above_its_valence_band_eV": 7.88, "as_percent_of_its_gap": 90, "steps": [{"from_charge": -3, "to_charge": -2, "G₀W₀'s_level_with_the_atoms_held_eV": 6.66, "r²SCAN's_relaxation_energy_eV": 1.21}]}}}}, "HSE06": {"method": {"name": "HSE06 supercell at one k-point, with the atoms relaxed from where r²SCAN left them after a search in PBEsol, and corrected for its size, with r²SCAN's changes of energy in a larger supercell of 182 atoms", "program": "Our DFT code, after the semilocal runs in VASP 6.6.1, with our own scripts for the search, the relaxations and the size correction", "known_error": "As it's run here, against 18 measured levels of s and p elements on a site (13 in Si or Ge), this method was 0.08 eV off on average, or 9% of the gap (36% at worst), and mostly too high, where guessing mid-gap is 32% off. That passed our mark. The tests of the method as it's run here weren't blind: the calculation, and our rules for which values count, were refined after results on those cases had been seen, though nothing was fitted to them."}, "values": {"host_band_gap_eV": 7.18, "stable_charges": null, "transition_levels": [{"charges": "+5/+3", "above_valence_band_eV": 2.44, "below_conduction_band_eV": 4.74}, {"charges": "+3/+2", "above_valence_band_eV": 3.84, "below_conduction_band_eV": 3.34}, {"charges": "+2/0", "above_valence_band_eV": null, "below_conduction_band_eV": null}, {"charges": "0/-1", "above_valence_band_eV": 5.33, "below_conduction_band_eV": 1.86}, {"charges": "-1/-2", "above_valence_band_eV": 6.12, "below_conduction_band_eV": 1.06}, {"charges": "-2/-3", "above_valence_band_eV": 6.77, "below_conduction_band_eV": 0.41}], "capture_of_a_carrier": {"charge_before": 2, "captures": "hole", "zero_phonon_line_eV": 3.84, "relaxation_energy_eV": 1.69, "mean_phonon_energy_meV": 90, "huang_rhys_factor": 18.8, "classical_barrier_to_nonradiative_capture_eV": 0.69, "emission_peak_if_radiative_eV": 2.15, "emission_width_at_300_K_eV": 0.95}}}, "DD-RSH-CAM": {"method": {"name": "DD-RSH-CAM supercell at one k-point, with the atoms relaxed from where r²SCAN left them after a search in PBEsol, and corrected for its size, with r²SCAN's changes of energy in a larger supercell of 182 atoms", "program": "Our DFT code, after the semilocal runs in VASP 6.6.1, with our own scripts for the search, the relaxations and the size correction", "known_error": "As it's run here, against 16 measured levels of s and p elements on a site (13 in Si or Ge), this method was 0.10 eV off on average, or 10% of the gap (42% at worst), and mostly too high, where guessing mid-gap is 31% off. That passed our mark. It gave no value for 2 more. The tests of the method as it's run here weren't blind: the calculation, and our rules for which values count, were refined after results on those cases had been seen, though nothing was fitted to them."}, "values": {"host_band_gap_eV": 9.23, "stable_charges": null, "transition_levels": [{"charges": "+5/+3", "above_valence_band_eV": 4.01, "below_conduction_band_eV": 5.23}, {"charges": "+3/+2", "above_valence_band_eV": 5.38, "below_conduction_band_eV": 3.86}, {"charges": "+2/0", "above_valence_band_eV": null, "below_conduction_band_eV": null}, {"charges": "0/-1", "above_valence_band_eV": 6.85, "below_conduction_band_eV": 2.39}, {"charges": "-1/-2", "above_valence_band_eV": 7.63, "below_conduction_band_eV": 1.6}, {"charges": "-2/-3", "above_valence_band_eV": 8.23, "below_conduction_band_eV": 1.0}], "capture_of_a_carrier": {"charge_before": 2, "captures": "hole", "zero_phonon_line_eV": 5.38, "relaxation_energy_eV": 1.74, "mean_phonon_energy_meV": 93, "huang_rhys_factor": 18.6, "classical_barrier_to_nonradiative_capture_eV": 1.9, "emission_peak_if_radiative_eV": 3.64, "emission_width_at_300_K_eV": 0.98}}}}, "formation_energy_from_the_elements_in_mid_gap": {"about": "The guest comes from its element at 0 K, and any atom that it replaces returns to its own, so no compound limits their chemical potentials. The Fermi level is in the middle of HSE06's gap, and each method has its own lowest charge there. The elements have r²SCAN's structures and magnetic orders in each method, but for weak moments and moves worth under 0.05 eV, and any change that r²SCAN found in a larger supercell is added in each. Unless it's noted otherwise, the r²SCAN and rev-vdW-DF2 values are VASP's, shifted by our DFT code's difference from it on single points in r²SCAN. The HSE06 value comes from the same code and supercells as its levels, with no dispersion forces. The rev-vdW-DF2 value comes from single points in VASP on r²SCAN's structures and spins, at each charge within 0.5 eV of the lowest in r²SCAN. HSE06's and rev-vdW-DF2's formation energies haven't been checked against measurements. The shift of VASP's values is 0.28 eV downwards.", "r²SCAN": {"program": "VASP, shifted towards our DFT code", "charge": 3, "energy_eV": 10.06}, "HSE06": {"no_value": "It isn't settled in this method."}, "rev-vdW-DF2": {"program": "VASP, shifted towards our DFT code", "charge": 3, "energy_eV": 9.95}, "agreement": {"on_the_sign": "they agree", "spread_eV": 0.11, "spread_as_percent_of_the_mean_size": 1}}, "explaining_quantities": {"about": "These are for the first supercell, and the charges that came out stable, except those whose energy is only an estimate. Each functional relaxes from the last one's structure, and stops once it's predicted to gain under 8 meV more (16 in r²SCAN, after its first step), so distances may be a few hundredths of an Å off its own minimum, or still the last one's. One k-point can split bonds that should be equal, by as much as 6% for a soft centre in a narrow gap, and so a splitting of that size doesn't show a real distortion. A guest's move off its site may be false too. Orbitals are Kohn–Sham ones at the supercell's one k-point, which misses the band edges, and count from that functional's own valence-band top with no correction for the cell's charge, so they aren't transition levels. The nearest atoms needn't all be bonded.", "host_band_edges_on_r²SCAN's_structure_with_the_mean_potentials_aligned": {"r²SCAN": {"valence_band_top_eV": 0.0, "conduction_band_bottom_eV": 6.2}, "HSE06": {"valence_band_top_eV": -0.86, "conduction_band_bottom_eV": 6.32}}, "host_static_permittivity_in_r²SCAN_principal_values": [8.0, 8.0, 8.0], "r²SCAN": {"moments_and_shares": "within VASP's atomic spheres", "nearest_atoms_of_the_replaced_atom_Å": {"Al": [1.92, 1.92, 1.92], "Mg": [1.94]}, "by_charge": {"+5": {"is_settled": false, "nearest_atoms_Å": {"O": [1.38, 1.38, 1.39], "Mg": [2.27]}, "guest_off_its_site_Å": 2.78, "largest_move_of_a_host_atom_Å": 1.18, "the_cell's_moment_μB": 0, "highest_filled_orbital": {"eV": 0.15, "percent_on_the_guest": 0}, "lowest_empty_orbital": {"eV": 5.19, "percent_on_the_guest": 1}}, "+3": {"is_settled": false, "nearest_atoms_Å": {"O": [1.42, 1.42], "Al": [2.2, 2.2]}, "guest_off_its_site_Å": 1.54, "largest_move_of_a_host_atom_Å": 0.44, "the_cell's_moment_μB": 0, "highest_filled_orbital": {"eV": 1.04, "percent_on_the_guest": 32}, "lowest_empty_orbital": {"eV": 5.21, "percent_on_the_guest": 49}}, "+2": {"is_settled": false, "nearest_atoms_Å": {"O": [1.54, 1.54], "Al": [2.18, 2.18]}, "guest_off_its_site_Å": 1.41, "largest_move_of_a_host_atom_Å": 0.38, "the_cell's_moment_μB": 1, "moment_on_the_guest_μB": 0.38, "highest_filled_orbital": {"eV": 3.43, "percent_on_the_guest": 51}, "lowest_empty_orbital": {"eV": 5.76, "percent_on_the_guest": 47}}, "0": {"is_settled": false, "no_atom_moved_in_this_functional": true, "nearest_atoms_Å": {"Al": [2.14, 2.15, 2.15], "Mg": [2.15]}, "guest_off_its_site_Å": 0.26, "largest_move_of_a_host_atom_Å": 0.47, "the_cell's_moment_μB": 3, "moment_on_the_guest_μB": 1.05, "highest_filled_orbital": {"eV": 2.58, "percent_on_the_guest": 54}, "lowest_empty_orbital": {"eV": 5.0, "percent_on_the_guest": 52}}, "-1": {"is_settled": false, "no_atom_moved_in_this_functional": true, "nearest_atoms_Å": {"Al": [2.05, 2.06, 2.06], "Mg": [2.08]}, "guest_off_its_site_Å": 0.19, "largest_move_of_a_host_atom_Å": 0.34, "the_cell's_moment_μB": 2, "moment_on_the_guest_μB": 0.68, "highest_filled_orbital": {"eV": 3.98, "percent_on_the_guest": 49}, "lowest_empty_orbital": {"eV": 5.5, "percent_on_the_guest": 48}}, "-2": {"is_settled": false, "nearest_atoms_Å": {"Al": [1.99, 1.99, 1.99], "Mg": [2.02]}, "guest_off_its_site_Å": 0.16, "largest_move_of_a_host_atom_Å": 0.24, "the_cell's_moment_μB": 1, "moment_on_the_guest_μB": 0.35, "highest_filled_orbital": {"eV": 4.44, "percent_on_the_guest": 46}, "lowest_empty_orbital": {"eV": 5.79, "percent_on_the_guest": 44}}, "-3": {"is_settled": false, "nearest_atoms_Å": {"Al": [1.97, 1.98, 2.0], "Mg": [2.01, 2.46]}, "guest_off_its_site_Å": 0.24, "largest_move_of_a_host_atom_Å": 0.82, "the_cell's_moment_μB": 0, "highest_filled_orbital": {"eV": 4.62, "percent_on_the_guest": 46}, "lowest_empty_orbital": {"eV": 7.27, "percent_on_the_guest": 2}}}}, "HSE06": {"moments_and_shares": "Hirshfeld's and Voronoi's, in our DFT code", "nearest_atoms_of_the_replaced_atom_Å": {"Al": [1.92, 1.92, 1.92], "Mg": [1.94]}, "by_charge": {"+5": {"is_settled": false, "nearest_atoms_Å": {"O": [1.37, 1.37, 1.38], "Mg": [2.27]}, "guest_off_its_site_Å": 2.78, "largest_move_of_a_host_atom_Å": 1.16, "the_cell's_moment_μB": 0, "highest_filled_orbital": {"eV": 0.11, "percent_on_the_guest": 0}, "lowest_empty_orbital": {"eV": 6.36, "percent_on_the_guest": 3}}, "+3": {"is_settled": false, "nearest_atoms_Å": {"O": [1.41, 1.41], "Al": [2.2, 2.2]}, "guest_off_its_site_Å": 1.54, "largest_move_of_a_host_atom_Å": 0.43, "the_cell's_moment_μB": 0, "highest_filled_orbital": {"eV": 1.32, "percent_on_the_guest": 38}, "lowest_empty_orbital": {"eV": 6.34, "percent_on_the_guest": 42}}, "+2": {"is_settled": false, "nearest_atoms_Å": {"O": [1.54, 1.54], "Al": [2.18, 2.18]}, "guest_off_its_site_Å": 1.4, "largest_move_of_a_host_atom_Å": 0.38, "the_cell's_moment_μB": 1, "moment_on_the_guest_μB": 0.45, "highest_filled_orbital": {"eV": 3.76, "percent_on_the_guest": 47}, "lowest_empty_orbital": {"eV": 6.66, "percent_on_the_guest": 43}}, "0": {"is_settled": false, "nearest_atoms_Å": {"Al": [2.15, 2.15, 2.15], "Mg": [2.16]}, "guest_off_its_site_Å": 0.26, "largest_move_of_a_host_atom_Å": 0.48, "the_cell's_moment_μB": 3, "moment_on_the_guest_μB": 1.47, "highest_filled_orbital": {"eV": 2.94, "percent_on_the_guest": 55}, "lowest_empty_orbital": {"eV": 6.01, "percent_on_the_guest": 51}}, "-1": {"is_settled": false, "nearest_atoms_Å": {"Al": [2.05, 2.07, 2.07], "Mg": [2.08]}, "guest_off_its_site_Å": 0.19, "largest_move_of_a_host_atom_Å": 0.34, "the_cell's_moment_μB": 2, "moment_on_the_guest_μB": 0.93, "highest_filled_orbital": {"eV": 4.3, "percent_on_the_guest": 49}, "lowest_empty_orbital": {"eV": 6.49, "percent_on_the_guest": 47}}, "-2": {"is_settled": false, "nearest_atoms_Å": {"Al": [1.99, 1.99, 2.0], "Mg": [2.03]}, "guest_off_its_site_Å": 0.15, "largest_move_of_a_host_atom_Å": 0.25, "the_cell's_moment_μB": 1, "moment_on_the_guest_μB": 0.46, "highest_filled_orbital": {"eV": 4.76, "percent_on_the_guest": 47}, "lowest_empty_orbital": {"eV": 6.74, "percent_on_the_guest": 43}}, "-3": {"is_settled": false, "nearest_atoms_Å": {"Al": [1.98, 1.98, 2.0], "Mg": [2.02, 2.44]}, "guest_off_its_site_Å": 0.24, "largest_move_of_a_host_atom_Å": 0.84, "the_cell's_moment_μB": 0, "highest_filled_orbital": {"eV": 4.9, "percent_on_the_guest": 45}, "lowest_empty_orbital": {"eV": 8.25, "percent_on_the_guest": 2}}}}, "DD-RSH-CAM": {"moments_and_shares": "Hirshfeld's and Voronoi's, in our DFT code", "nearest_atoms_of_the_replaced_atom_Å": {"Al": [1.91, 1.91, 1.91], "Mg": [1.95]}, "by_charge": {"+5": {"is_settled": false, "nearest_atoms_Å": {"O": [1.36, 1.36, 1.36], "Mg": [2.25]}, "guest_off_its_site_Å": 2.77, "largest_move_of_a_host_atom_Å": 1.14, "the_cell's_moment_μB": 0, "highest_filled_orbital": {"eV": 0.11, "percent_on_the_guest": 0}, "lowest_empty_orbital": {"eV": 8.54, "percent_on_the_guest": 3}}, "+3": {"is_settled": false, "nearest_atoms_Å": {"O": [1.39, 1.39], "Al": [2.21, 2.21]}, "guest_off_its_site_Å": 1.52, "largest_move_of_a_host_atom_Å": 0.46, "the_cell's_moment_μB": 0, "highest_filled_orbital": {"eV": 1.94, "percent_on_the_guest": 41}, "lowest_empty_orbital": {"eV": 8.71, "percent_on_the_guest": 41}}, "+2": {"is_settled": false, "nearest_atoms_Å": {"O": [1.52, 1.52], "Al": [2.19, 2.19]}, "guest_off_its_site_Å": 1.39, "largest_move_of_a_host_atom_Å": 0.42, "the_cell's_moment_μB": 1, "moment_on_the_guest_μB": 0.46, "highest_filled_orbital": {"eV": 4.43, "percent_on_the_guest": 48}, "lowest_empty_orbital": {"eV": 9.12, "percent_on_the_guest": 41}}, "0": {"is_settled": false, "nearest_atoms_Å": {"Mg": [2.16], "Al": [2.16, 2.17, 2.17]}, "guest_off_its_site_Å": 0.28, "largest_move_of_a_host_atom_Å": 0.49, "the_cell's_moment_μB": 3, "moment_on_the_guest_μB": 1.49, "highest_filled_orbital": {"eV": 3.35, "percent_on_the_guest": 57}, "lowest_empty_orbital": {"eV": 8.28, "percent_on_the_guest": 50}}, "-1": {"is_settled": false, "nearest_atoms_Å": {"Al": [2.06, 2.08, 2.08], "Mg": [2.09]}, "guest_off_its_site_Å": 0.2, "largest_move_of_a_host_atom_Å": 0.35, "the_cell's_moment_μB": 2, "moment_on_the_guest_μB": 0.94, "highest_filled_orbital": {"eV": 4.94, "percent_on_the_guest": 50}, "lowest_empty_orbital": {"eV": 8.76, "percent_on_the_guest": 45}}, "-2": {"is_settled": false, "nearest_atoms_Å": {"Al": [2.0, 2.01, 2.01], "Mg": [2.05]}, "guest_off_its_site_Å": 0.15, "largest_move_of_a_host_atom_Å": 0.26, "the_cell's_moment_μB": 1, "moment_on_the_guest_μB": 0.47, "highest_filled_orbital": {"eV": 5.43, "percent_on_the_guest": 48}, "lowest_empty_orbital": {"eV": 9.02, "percent_on_the_guest": 41}}, "-3": {"is_settled": false, "nearest_atoms_Å": {"Al": [1.99, 2.0, 2.02], "Mg": [2.03, 2.44]}, "guest_off_its_site_Å": 0.24, "largest_move_of_a_host_atom_Å": 0.84, "the_cell's_moment_μB": 0, "highest_filled_orbital": {"eV": 5.53, "percent_on_the_guest": 46}, "lowest_empty_orbital": {"eV": 10.37, "percent_on_the_guest": 2}}}}}, "structure": {"host": {"relaxed_in": "r²SCAN", "relaxed_by": "our DFT code", "origin_choice": 2, "cell": {"a": 8.085}, "sites": [["Mg", "8a", 0.125, 0.125, 0.125], ["Al", "16d", 0.5, 0.5, 0.5], ["O", "32e", 0.2636, 0.2636, 0.2636]], "starting_structure": "a measured one from the Crystallography Open Database"}, "defect_in_r²SCAN": {"supercell_vectors_Å": [[-8.085, -4.042, 4.042], [-4.042, 4.042, 8.085], [-4.042, 8.085, -4.042]], "the_16_nearest_atoms_from_the_guest_by_charge_Å": {"+5, not settled": [["O", 0.57, 1.08, 0.65], ["O", 0.53, -0.51, -1.17], ["O", -1.28, -0.39, 0.38], ["Mg", 2.15, 0.5, -0.5], ["Al", -1.56, -0.52, -1.66], ["Al", -1.62, 1.66, 0.5], ["O", -1.53, 1.36, -1.37], ["Mg", -1.04, -2.28, 0.92], ["O", 0.76, -2.68, 0.45], ["O", 2.83, -0.69, 0.73], ["Al", 0.6, 1.61, 2.52], ["Al", 0.69, -2.61, -1.45], ["O", -1.24, -2.37, -1.52], ["O", -1.27, 1.61, 2.34], ["Mg", -0.35, 2.5, -2.5], ["Al", -3.55, -0.5, 0.52]], "+3, not settled": [["O", -0.58, -0.63, 1.13], ["O", 1.14, -0.62, -0.58], ["Al", 1.56, 1.4, -0.66], ["Al", -0.65, 1.41, 1.56], ["O", 1.24, 1.37, 1.24], ["Mg", 0.41, -2.22, 0.39], ["Mg", -1.7, 0.2, -1.7], ["O", -2.78, -0.9, -0.53], ["O", -0.52, -0.9, -2.78], ["O", -2.47, 1.12, 1.49], ["O", 1.49, 1.12, -2.48], ["Al", -2.69, -0.78, 1.35], ["Al", 1.36, -0.78, -2.7], ["O", -0.79, -2.97, -0.79], ["Mg", 2.42, 0.25, 2.41], ["O", -0.53, 3.17, 1.23]], "+2, not settled": [["O", -0.44, -0.61, 1.35], ["O", 1.35, -0.61, -0.44], ["Al", -0.4, 1.32, 1.69], ["Al", 1.69, 1.32, -0.4], ["Mg", -1.56, 0.08, -1.56], ["Mg", 0.58, -2.12, 0.58], ["O", 1.52, 1.41, 1.52], ["O", -0.35, -0.95, -2.66], ["O", -2.66, -0.95, -0.35], ["Al", -2.5, -0.79, 1.52], ["Al", 1.52, -0.79, -2.5], ["O", -2.29, 1.1, 1.67], ["O", 1.67, 1.1, -2.29], ["O", -0.59, -2.98, -0.59], ["O", -0.34, 3.13, 1.42], ["O", 1.42, 3.13, -0.34]], "0, not settled": [["Al", 0.03, 2.14, 0.02], ["Al", 2.15, 0.05, 0.04], ["Al", 0.04, 0.05, 2.15], ["Mg", -1.25, -1.23, -1.25], ["O", 1.96, 0.17, 1.96], ["O", 0.15, 1.97, 1.95], ["O", 1.95, 1.97, 0.15], ["O", -1.89, -0.07, 2.23], ["O", 2.23, -0.07, -1.89], ["O", -0.07, -1.89, 2.23], ["O", 2.23, -1.89, -0.07], ["O", -1.91, 2.23, -0.09], ["O", -0.09, 2.23, -1.91], ["O", 0.17, -2.13, -2.13], ["O", -2.13, -2.13, 0.17], ["O", -2.14, 0.18, -2.14]], "-1, not settled": [["Al", -0.07, 2.05, -0.07], ["Al", 0.06, -0.02, 2.06], ["Al", 2.06, -0.03, 0.06], ["Mg", -1.23, -1.14, -1.24], ["O", 1.92, 1.94, 0.11], ["O", 0.12, 1.94, 1.92], ["O", 2.0, 0.17, 2.0], ["O", -1.93, -0.11, 2.19], ["O", 2.19, -0.11, -1.93], ["O", -0.13, -1.96, 2.24], ["O", 2.24, -1.96, -0.13], ["O", -2.02, 2.26, -0.17], ["O", -0.17, 2.26, -2.02], ["O", -2.17, -2.14, 0.12], ["O", 0.12, -2.15, -2.17], ["O", -2.21, 0.16, -2.21]], "-2, not settled": [["Al", -0.08, 1.99, -0.04], ["Al", 1.99, -0.08, -0.05], ["Al", -0.01, -0.01, 1.99], ["Mg", -1.13, -1.14, -1.23], ["O", 1.93, 1.94, 0.1], ["O", 1.99, 0.15, 1.97], ["O", 0.14, 2.0, 1.97], ["O", -2.0, -0.17, 2.21], ["O", -0.16, -2.01, 2.24], ["O", 2.27, -2.02, -0.19], ["O", 2.26, -0.18, -2.04], ["O", -2.05, 2.25, -0.2], ["O", -0.2, 2.26, -2.05], ["O", -2.16, -2.17, 0.08], ["O", 0.12, -2.21, -2.22], ["Mg", 0.93, -2.85, 0.91]], "-3, not settled": [["Al", 0.13, 1.96, -0.02], ["Al", 0.11, -0.06, 1.97], ["Al", 2.0, -0.06, -0.04], ["Mg", -1.03, -1.24, -1.2], ["Mg", -2.31, 0.58, 0.61], ["O", 0.29, 2.02, 2.0], ["O", 2.1, 0.12, 1.99], ["O", 2.11, 1.99, 0.13], ["O", -1.92, -0.25, 2.27], ["O", -1.98, 2.26, -0.23], ["O", -0.09, 2.24, -2.07], ["O", -0.06, -2.06, 2.27], ["O", -2.12, 0.05, -2.22], ["O", -2.1, -2.26, 0.11], ["O", 2.34, -0.22, -2.01], ["O", 2.36, -2.04, -0.18]]}}}, "notes": {"on all the methods": ["Charges from +5 to −3 were calculated, in a supercell of 84 atoms whose images lie 9.9 Å apart. There, at one mean-value k-point, away from Γ, VASP relaxed 140 defect structures with PBEsol, and then, with r²SCAN, the best at each charge that the defect held. A relaxation stops, often at its first step in the second functional, once it is predicted to gain under 4 meV more in the first or 8 meV in the second (16 after its first step), and that gain is counted. One that runs out of steps may have up to 50 meV left. The size correction (after Kumagai and Oba) uses a static permittivity of 8.0. Of the structures in PBEsol, 80 began from random distortions, at charges of +5, +4, +3, +2, 0, −1, −2 and −3. Where PBEsol left other forms near the best there, the lowest few were relaxed in r²SCAN too. Last, 13 in PBEsol began from the best structure of a nearby charge. That stage, with its finds carried to nearby charges, lowered the first supercell's own state by 1.80 eV at +5, 0.71 eV at +4 and 0.15 eV at −3.", "Only the nearest neighbours are listed, so longer bonds may be left out.", "Every value leaves out spin–orbit coupling, which in r²SCAN hardly changes the host's gap.", "The host was relaxed with its symmetry kept. On a coarser k-mesh that both codes took, VASP's gap with the supercell's PAW files differs from our DFT code's in HSE06 by −0.018 eV (−0.3%), and in DD-RSH-CAM by −0.079 eV (−0.9%). The conduction-band bottom is set by our DFT code's gap, so depths below it from VASP's cells would change by as much against VASP's own.", "DD-RSH-CAM's share of exact exchange comes from the electronic permittivity in r²SCAN, and wasn't made self-consistent. Fitted to the screening in the random-phase approximation on r²SCAN's bands, its inverse range is 1.50 Å⁻¹.", "The search can still miss a lower structure. In 91 settled defects of a random sample, twelve further random starting structures at each charge that they held lowered the least energy at some Fermi level by over 0.1 eV in 11, in r²SCAN's first supercell. The median of those falls was 0.4 eV (17% of the gap), and the largest 1.9 eV. Counting unstable charges too, 27 of 424 states fell by over 0.1 eV. This record's values include no such further random structures.", "At a charge of −3, the stage with random starts replaced the search's earlier state, for a gain of under 0.5 eV. That earlier state didn't go on to any larger supercell or hybrid, where it could be the lower. ", "To scale any error here, 0.1 eV is 1.4% of this crystal's gap in HSE06. The tests and other runs of ours that the methods' notes cite mostly used earlier builds of the programs."], "on r²SCAN": ["Aligned by the mean electrostatic potential, HSE06's valence-band top lies 0.86 eV below r²SCAN's, and its conduction-band bottom 0.11 eV above r²SCAN's, whose gap is 6.20 eV with the supercell's settings. Unless it is said below, a deep level stays put while those edges move, so its depth changes by that edge's shift.", "With r²SCAN, VASP also relaxed the states that are stable or nearly so in a larger supercell, of 182 atoms whose images lie 12.8 Å apart, and corrected them likewise. That changed their energies by +0.76 eV at +5, +0.78 eV at +4, −0.06 eV at +3, +0.01 eV at +2, +0.02 eV at +1, −0.04 eV at 0, −0.03 eV at −1, −0.14 eV at −2 and −0.13 eV at −3. The results include those changes, while the structures and the relaxation that follows a capture are the first cell's. Any other charge takes the change of the nearest one that was repeated. Counting from the valence-band top, the first cell alone gave (+5/+3) at 2.80 eV; (+3/+2) at 3.69 eV; (+2/0) at 4.11 eV; (0/−1) at 5.47 eV; (−1/−2) at 6.38 eV; (−2/−3) at 7.05 eV. Not all of that is settled. A still larger cell might move (+5/+3) and (−1/−2) by up to as much again, either way.", "The level (+5/+3) takes more than one electron at once (negative U), and there the charge +4 lies 0.74 eV higher.", "At a charge of −3, it has 3 Al at 1.97 to 2.00 Å and 2 Mg at 2.01 to 2.46 Å, where O had 3 Al at 1.92 Å and 1 Mg at 1.94 Å, and one Mg atom has moved 0.8 Å towards the defect's site. At a charge of −2, with one unpaired electron and 56% of the atoms' spin on one B, it has 3 Al at 1.99 Å and 1 Mg at 2.02 Å, where O had 3 Al at 1.92 Å and 1 Mg at 1.94 Å. At a charge of −1, with two unpaired electrons and 59% of the atoms' spin on one B, it has 3 Al at 2.06 Å and 1 Mg at 2.08 Å, where O had 3 Al at 1.92 Å and 1 Mg at 1.94 Å. At a charge of 0, with three unpaired electrons and 61% of the atoms' spin on one B, it has 3 Al at 2.14 Å and 1 Mg at 2.15 Å, where O had 3 Al at 1.92 Å and 1 Mg at 1.94 Å, and lies 0.3 Å off the site. At a charge of +2, with one unpaired electron and 61% of the atoms' spin on one B, it has 2 O at 1.54 Å, where O had 3 Al at 1.92 Å and 1 Mg at 1.94 Å (of which 1 Mg is now 2.21 Å away and 3 Al are now 2.18 to 3.47 Å away), and lies 1.4 Å off the site.", "At a charge of +1 it or the atoms near it can rearrange, but the best such structure that was found misses being stable by 0.69 eV where it comes nearest: it has 2 O at 1.63 to 1.68 Å and 2 Al at 1.93 to 2.11 Å, where O had 3 Al at 1.92 Å and 1 Mg at 1.94 Å (of which 1 Mg is now 2.44 Å away and 1 Al is now 2.97 Å away), and lies 1.3 Å off the site, and one Al atom has moved 0.8 Å off its site.", "Of that relaxation, 0.44 eV is the correction for the cell's size, mostly for the ions' polarisation beyond it. The motion and its forces are only those within the cell. By the forces that set off that motion, the phonons' mean energy is 86 meV, and so the Huang–Rhys factor is 18. That makes the band 0.85 eV wide at half its height in the cold, and 0.88 eV at 300 K. The two states' parabolas cross 0.81 eV up, which is the classical barrier to capture without light. Any error in HSE06's gap passes into these energies. Stiff modes rule the phonons' mean energy, so the Huang–Rhys factor is a lower bound. The hole is taken from its band's edge, though by this method it first traps itself in this crystal, by 0.67 eV, which would lower the zero-phonon line by as much. In our tests of an earlier version of this method in GaN, emission peaks were 0.15 to 0.9 eV too low, or 4 to 26% of its gap.", "That near the conduction-band bottom, and at so high a charge, (−2/−3) may not lie in the gap at all, given the error of the correction for the cell's size. At a charge of +5 the correction for the cell's size is 4.5 eV. It takes the charge as a point, and hasn't been tested here at so high a charge, so what rests on that state is less sure than usual.", "The closed shell at a charge of +1 came out unstable beside a stable open one, from whose structure it may not have been started. So a lower form or spin of it may have been missed, and its energy and levels aren't settled.", "These numbers aren't settled, and are only for information. The charges that came out stable are +5, +3, +2, 0, −1, −2 and −3. With the Fermi level at the valence-band top, the formation energy came out at 2.40 eV at a charge of +1. Counted from the valence-band top, the runs put the level (+2/0) at 4.09 eV.", "O₂ is taken as no richer than at 1000 K and 1 bar, and all else is at 0 K. With the Fermi level less than 2.18 eV above the valence-band top its energy is below zero, so it would form until it had pushed the Fermi level back.", "The size correction reaches 4.5 eV in the first supercell, so the energy at a charge of +5, +4, +3 and −3 is less sure. Its structure at a charge of +5 and +3 isn't described here, and may differ by bonds that are broken or made. HSE06 often makes so wide a gap too narrow, by a few tenths of an eV or, in the widest, by over 2 eV, so levels may lie further from one edge or both than is given, and one just inside the true gap may be missed. The edges' error also passes into the formation energies of charged states, and of those with a shallow or localised carrier.", "The chemical potentials rest on energies at 0 K in r²SCAN, by our DFT code, of the elements, the host and any competing phases, each relaxed within its symmetry and searched for lower magnetic states in small cells. Those phases were picked from lists of known and predicted crystals by earlier calculations and learned potentials' estimates, so one may have been missed. Unmeasured cells that seem to be only the host with a little of the guest weren't counted.", "The formation energy depends only on the difference between the two chemical potentials, and other pairs may give the same.", "The potentials depend on a compound of which our lists have no measured structure. If it isn't really so stable, the defect would usually cost less."], "on HSE06": ["Our DFT code then relaxed the perfect cell and nine of the defect's structures in HSE06, on the same lattice. The perfect cell's atoms hardly moved. The valence-band top and the gap of 7.18 eV are HSE06's by our DFT code for the crystal's own cell, whose atoms were relaxed likewise, but on a k-mesh and with its symmetry kept. That hardly changed the gap.", "The study in r²SCAN has these doubts. The closed shell at a charge of +1 came out unstable beside a stable open one, from whose structure it may not have been started. So a lower form or spin of it may have been missed, and its energy and levels aren't settled. The hybrid started only from its structures, so a level beside a charge of +1 isn't settled here either.", "At each structure's end our DFT code searched for a lower electronic state, with the net spin free. The atoms were held in that search, so it can miss a state that is lower only once they have moved. For the states that count it found none more than 0.03 eV lower.", "With r²SCAN, VASP also relaxed the states that are stable or nearly so in a larger supercell, of 182 atoms whose images lie 12.8 Å apart, and corrected them likewise. That changed their energies by +0.76 eV at +5, +0.78 eV at +4, −0.06 eV at +3, +0.01 eV at +2, +0.02 eV at +1, −0.04 eV at 0, −0.03 eV at −1, −0.14 eV at −2 and −0.13 eV at −3. HSE06 wasn't run in that cell, and its energies at those charges are given the same changes. A still larger cell might move a level by up to as much again, either way. Any other charge takes the change of the nearest one that was repeated.", "As the Fermi level rises through the gap, the defect's charge seems to go from +5 to +3, then +2, then 0, then −1, then −2, then −3. (+5/+3) lies 2.44 eV above the valence-band top and 4.74 eV below the conduction-band bottom. It takes more than one electron at once (negative U), and there the charge +4 lies 0.72 eV higher. (+3/+2) lies 3.84 eV above the valence-band top and 3.34 eV below the conduction-band bottom. (+2/0) isn't settled, and came out 4.17 eV above the valence-band top and 3.01 eV below the conduction-band bottom. It takes more than one electron at once (negative U), and there the charge +1 lies 0.51 eV higher. (0/−1) lies 5.33 eV above the valence-band top and 1.86 eV below the conduction-band bottom. (−1/−2) lies 6.12 eV above the valence-band top and 1.06 eV below the conduction-band bottom. (−2/−3) lies 6.77 eV above the valence-band top and 0.41 eV below the conduction-band bottom.", "Not all of that study's levels are settled.", "At a charge of −3, it has 3 Al at 1.98 to 2.00 Å and 2 Mg at 2.02 to 2.44 Å, where O had 3 Al at 1.92 Å and 1 Mg at 1.94 Å, and one Mg atom has moved 0.8 Å towards the defect's site. At a charge of −2, with one unpaired electron and 46% of the atoms' spin on one B, it has 3 Al at 1.99 Å and 1 Mg at 2.03 Å, where O had 3 Al at 1.92 Å and 1 Mg at 1.94 Å. At a charge of −1, with two unpaired electrons and 46% of the atoms' spin on one B, it has 3 Al at 2.06 Å and 1 Mg at 2.08 Å, where O had 3 Al at 1.92 Å and 1 Mg at 1.94 Å. At a charge of 0, with three unpaired electrons and 49% of the atoms' spin on one B, it has 3 Al at 2.15 Å and 1 Mg at 2.16 Å, where O had 3 Al at 1.92 Å and 1 Mg at 1.94 Å, and lies 0.3 Å off the site. At a charge of +2, with one unpaired electron and 45% of the atoms' spin on one B, it has 2 O at 1.54 Å, where O had 3 Al at 1.92 Å and 1 Mg at 1.94 Å (of which 1 Mg is now 2.21 Å away and 3 Al are now 2.18 to 3.46 Å away), and lies 1.4 Å off the site.", "At a charge of +1 it can rearrange, but the best such structure that was found misses being stable by 0.51 eV where it comes nearest: it has 2 O at 1.62 to 1.67 Å and 1 Al at 1.93 Å, where O had 3 Al at 1.92 Å and 1 Mg at 1.94 Å (of which 1 Mg is now 2.44 Å away and 2 Al are now 2.12 to 2.97 Å away), and lies 1.3 Å off the site, and one Al atom has moved 0.8 Å off its site.", "The defect's own relaxation in HSE06 gained 0.02 eV at +5, 0.02 eV at +4, 0.02 eV at +3, 0.01 eV at +2, 0.01 eV at +1, 0.00 eV at 0, 0.00 eV at −1, 0.01 eV at −2 and 0.01 eV at −3.", "At a charge of +2 the defect can capture a hole from the valence-band top, which frees 3.84 eV. The atoms then move, by 1.9 amu^½ Å in mass-weighted distance, and give 1.69 eV to phonons, so the emission peaks at 2.15 eV. Of that relaxation, 0.43 eV is the correction for the cell's size, mostly for the ions' polarisation beyond it. The motion and its forces are only those within the cell. By the forces that set off that motion, the phonons' mean energy is 90 meV, and so the Huang–Rhys factor is 19. That makes the band 0.92 eV wide at half its height in the cold, and 0.95 eV at 300 K. The two states' parabolas cross 0.69 eV up, which is the classical barrier to capture without light. Any error in HSE06's gap passes into these energies. Stiff modes rule the phonons' mean energy, so the Huang–Rhys factor is a lower bound. This hybrid's light, as it's calculated here, wasn't checked against measurement.", "At a charge of +5 the correction for the cell's size is 4.5 eV. It takes the charge as a point, and hasn't been tested here at so high a charge, so what rests on that state is less sure than usual.", "HSE06 often makes so wide a gap too narrow, by a few tenths of an eV or, in the widest, by over 2 eV, so levels may lie further from one edge or both than is given, and one just inside the true gap may be missed."], "on DD-RSH-CAM": ["Our DFT code then relaxed the perfect cell and nine of the defect's structures in DD-RSH-CAM, on the same lattice. The perfect cell's atoms moved by up to 0.01 Å, which gained 0.05 eV, and the defect's structures were given the same moves beforehand. The valence-band top and the gap of 9.24 eV are DD-RSH-CAM's by our DFT code for the crystal's own cell, whose atoms were relaxed likewise, but on a k-mesh and with its symmetry kept. That narrowed the gap by 0.02 eV. DD-RSH-CAM's share of exact exchange falls from 100% at short range to 34% at long range, which is the inverse of the crystal's electronic permittivity, and is half way between at 0.3 Å.", "The study in r²SCAN has these doubts. The closed shell at a charge of +1 came out unstable beside a stable open one, from whose structure it may not have been started. So a lower form or spin of it may have been missed, and its energy and levels aren't settled. The hybrid started only from its structures, so a level beside a charge of +1 isn't settled here either.", "At each structure's end our DFT code searched for a lower electronic state, with the net spin free. The atoms were held in that search, so it can miss a state that is lower only once they have moved. For the states that count it found none more than 0.03 eV lower.", "With r²SCAN, VASP also relaxed the states that are stable or nearly so in a larger supercell, of 182 atoms whose images lie 12.8 Å apart, and corrected them likewise. That changed their energies by +0.76 eV at +5, +0.78 eV at +4, −0.06 eV at +3, +0.01 eV at +2, +0.02 eV at +1, −0.04 eV at 0, −0.03 eV at −1, −0.14 eV at −2 and −0.13 eV at −3. DD-RSH-CAM wasn't run in that cell, and its energies at those charges are given the same changes. A still larger cell might move a level by up to as much again, either way. Any other charge takes the change of the nearest one that was repeated.", "As the Fermi level rises through the gap, the defect's charge seems to go from +5 to +3, then +2, then 0, then −1, then −2, then −3. (+5/+3) lies 4.01 eV above the valence-band top and 5.23 eV below the conduction-band bottom. It takes more than one electron at once (negative U), and there the charge +4 lies 0.62 eV higher. (+3/+2) lies 5.38 eV above the valence-band top and 3.86 eV below the conduction-band bottom. (+2/0) isn't settled, and came out 5.64 eV above the valence-band top and 3.59 eV below the conduction-band bottom. It takes more than one electron at once (negative U), and there the charge +1 lies 0.71 eV higher. (0/−1) lies 6.85 eV above the valence-band top and 2.39 eV below the conduction-band bottom. (−1/−2) lies 7.63 eV above the valence-band top and 1.60 eV below the conduction-band bottom. (−2/−3) lies 8.23 eV above the valence-band top and 1.00 eV below the conduction-band bottom.", "That puts (+5/+3) 4.79 eV, (+3/+2) 3.43 eV, (+2/0) 3.09 eV, (0/−1) 1.71 eV, (−1/−2) 0.90 eV and (−2/−3) 0.13 eV below HSE06's conduction-band bottom. Not all of that study's levels are settled.", "At a charge of −3, it has 3 Al at 1.99 to 2.02 Å and 2 Mg at 2.03 to 2.44 Å, where O had 3 Al at 1.91 Å and 1 Mg at 1.95 Å, and one Mg atom has moved 0.8 Å towards the defect's site. At a charge of −2, with one unpaired electron and 46% of the atoms' spin on one B, it has 3 Al at 2.01 Å and 1 Mg at 2.05 Å, where O had 3 Al at 1.91 Å and 1 Mg at 1.95 Å. At a charge of −1, with two unpaired electrons and 47% of the atoms' spin on one B, it has 3 Al at 2.07 Å and 1 Mg at 2.09 Å, where O had 3 Al at 1.91 Å and 1 Mg at 1.95 Å. At a charge of 0, with three unpaired electrons and 50% of the atoms' spin on one B, it has 1 Mg at 2.16 Å and 3 Al at 2.17 Å, where O had 3 Al at 1.91 Å and 1 Mg at 1.95 Å, and lies 0.3 Å off the site. At a charge of +2, with one unpaired electron and 45% of the atoms' spin on one B, it has 2 O at 1.52 Å, where O had 3 Al at 1.91 Å and 1 Mg at 1.95 Å (of which 1 Mg is now 2.22 Å away and 3 Al are now 2.19 to 3.46 Å away), and lies 1.4 Å off the site.", "At a charge of +1 it can rearrange, but the best such structure that was found misses being stable by 0.71 eV where it comes nearest: it has 2 O at 1.62 to 1.67 Å and 1 Al at 1.93 Å, where O had 3 Al at 1.91 Å and 1 Mg at 1.95 Å (of which 1 Mg is now 2.50 Å away and 2 Al are now 2.14 to 3.02 Å away), and lies 1.3 Å off the site, and one Al atom has moved 0.8 Å off its site.", "The defect's own relaxation in DD-RSH-CAM gained 0.09 eV at +5, 0.11 eV at +4, 0.07 eV at +3, 0.05 eV at +2, 0.04 eV at +1, 0.02 eV at 0, 0.02 eV at −1, 0.03 eV at −2 and 0.04 eV at −3.", "At a charge of +2 the defect can capture a hole from the valence-band top, which frees 5.38 eV. The atoms then move, by 1.8 amu^½ Å in mass-weighted distance, and give 1.74 eV to phonons, so the emission peaks at 3.64 eV. Of that relaxation, 0.44 eV is the correction for the cell's size, mostly for the ions' polarisation beyond it. The motion and its forces are only those within the cell. By the forces that set off that motion, the phonons' mean energy is 93 meV, and so the Huang–Rhys factor is 19. That makes the band 0.95 eV wide at half its height in the cold, and 0.98 eV at 300 K. The two states' parabolas cross 1.9 eV up, which is the classical barrier to capture without light. Any error in DD-RSH-CAM's gap passes into these energies. Stiff modes rule the phonons' mean energy, so the Huang–Rhys factor is a lower bound. This hybrid's light, as it's calculated here, wasn't checked against measurement.", "At a charge of +5 the correction for the cell's size is 4.5 eV. It takes the charge as a point, and hasn't been tested here at so high a charge, so what rests on that state is less sure than usual.", "In our tests on oxides of Zn, Cd or main-group metals, DD-RSH-CAM's gap was usually wider than the measured one, in nine of them by 0.7 eV on average. So this gap may be too wide, and levels may lie nearer one edge or both than is given."]}, "run_times": ["HSE06 single point, with a search for lower states, in our DFT code, 2 runs (84 atoms): 98 to 163 s each on 8 vCPUs (AMD EPYC).", "HSE06 relaxation, with a search for lower states, in our DFT code, 10 runs (84 atoms): 75 to 1,184 s each on 8 vCPUs (AMD EPYC, Intel Xeon).", "HSE06 band edges of the host in our DFT code (14 atoms): 12 s on 16 vCPUs (AMD EPYC).", "HSE06 relaxation of the host's own cell in our DFT code (14 atoms): 20 s on 8 vCPUs (AMD EPYC).", "HSE06 band edges of the host in our DFT code (14 atoms): 80 s on 8 vCPUs (Intel Xeon).", "DD-RSH-CAM single point, with a search for lower states, in our DFT code, 2 runs (84 atoms): 137 to 335 s each on 8 vCPUs (AMD EPYC).", "DD-RSH-CAM relaxation, with a search for lower states, in our DFT code, 10 runs (84 atoms): 305 to 4,052 s each on 8 vCPUs (AMD EPYC, Intel Xeon).", "DD-RSH-CAM band edges of the host in our DFT code (14 atoms): 18 s on 16 vCPUs (AMD EPYC).", "DD-RSH-CAM relaxation of the host's own cell in our DFT code (14 atoms): 108 s on 8 vCPUs (Intel Xeon).", "DD-RSH-CAM band edges of the host in our DFT code (14 atoms): 52 s on 8 vCPUs (AMD EPYC).", "HSE06 single point of a reference in our DFT code, 2 runs (2 to 12 atoms): 10 to 20 s each on 8 vCPUs (AMD EPYC).", "r²SCAN single point, with a search for lower states, in our DFT code, 8 runs (84 atoms): 34 to 105 s each on 8 vCPUs (AMD EPYC, Intel Xeon).", "r²SCAN single point of a reference in our DFT code, 2 runs (2 to 12 atoms): 4 to 9 s each on 8 vCPUs (AMD EPYC).", "G₀W₀ of the host in our DFT code (14 atoms): 7 s on 16 vCPUs (AMD EPYC).", "G₀W₀ of a doped supercell in our DFT code, 3 runs (84 atoms): 45 to 148 s each on 16 vCPUs (AMD EPYC, Intel Xeon)."]}